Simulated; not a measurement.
{"material": "amorphous Ti₄₇La₂₀Al₁₈Nb₁₅ oxide", "nominal_atomic_percent": {"Al": 6.24, "La": 6.93, "Nb": 5.2, "O": 65.34, "Ti": 16.29}, "how_its_cells_were_made": "The learned potential PET-MAD-S 1.6 cooled 6 melts of about 98 atoms (starting temperature 2800 to 3500 K) at 61 to 77 K/ps, with its pressure corrected to DFT's, to 45% of their starting temperature, and then to 300 K in a few ps. VASP, in r²SCAN+rVV10 without spin, then relaxed each glass's atoms and volume at 0 K. Springs kept the hot anions from pairing. So fast a quench leaves more disorder than a real glass has, and the composition may really crystallise or unmix.", "cell": "Number 5 of 6. One cell's values scatter about the glass's.", "atoms_in_the_cell": {"Al": 7, "La": 6, "Nb": 5, "O": 64, "Ti": 16}, "structure": {"method": "A learned potential's quench, last relaxed in r²SCAN+rVV10 by our DFT code.", "cubic_cell_side_angstrom": 10.797, "positions_angstrom": {"Al": [[8.45, 8.96, 7.63], [5.45, 9.19, 7.26], [7.65, 8.88, 1.59], [4.92, 4.74, 0.45], [8.5, 4.73, 3.86], [5.27, 7.44, 1.6], [2.94, 3.11, 10.38]], "La": [[10.78, 8.71, 9.94], [6.83, 1.51, 8.36], [10.15, 10.63, 2.83], [2.44, 10.74, 5.4], [7.67, 6.09, 9.91], [5.09, 6.15, 4.67]], "Nb": [[10.6, 7.85, 5.39], [1.76, 5.34, 7.06], [3.51, 7.53, 9.56], [4.67, 4.68, 8.15], [9.45, 2.0, 5.31]], "O": [[1.68, 3.74, 6.02], [5.12, 3.33, 4.48], [3.87, 7.94, 0.66], [9.13, 2.02, 1.28], [3.05, 6.57, 7.87], [6.66, 4.32, 0.62], [1.49, 0.52, 7.56], [6.47, 10.04, 1.03], [0.22, 0.39, 10.06], [0.88, 1.27, 1.6], [7.0, 9.93, 7.57], [6.18, 5.77, 7.51], [3.11, 4.6, 0.69], [0.14, 0.93, 4.89], [8.43, 1.13, 4.02], [0.88, 5.71, 1.72], [9.87, 9.91, 8.06], [7.73, 3.73, 8.53], [0.14, 2.65, 7.57], [6.71, 1.66, 10.66], [0.45, 5.24, 8.41], [4.67, 3.56, 9.82], [9.41, 2.03, 9.39], [3.58, 2.03, 0.93], [7.27, 5.41, 4.98], [3.81, 4.94, 6.25], [6.05, 1.72, 2.22], [3.75, 10.43, 1.55], [1.92, 10.18, 3.19], [9.08, 4.89, 6.98], [4.81, 0.21, 9.7], [9.19, 6.05, 2.89], [8.94, 8.18, 6.12], [9.73, 3.7, 4.59], [10.59, 8.28, 3.57], [8.6, 7.86, 8.96], [6.9, 7.4, 1.02], [8.95, 1.24, 7.02], [2.47, 9.21, 9.41], [2.69, 4.02, 8.43], [2.85, 1.85, 3.79], [4.94, 8.27, 8.65], [5.21, 8.36, 3.1], [1.11, 8.53, 1.27], [10.01, 6.68, 0.2], [2.79, 7.3, 3.09], [1.05, 3.38, 10.58], [7.51, 3.5, 3.05], [1.71, 6.71, 10.08], [7.42, 2.78, 5.71], [5.55, 3.3, 7.37], [2.72, 1.73, 9.22], [0.74, 6.25, 5.73], [9.61, 4.51, 10.16], [9.35, 8.92, 1.24], [7.77, 9.25, 3.35], [4.08, 10.31, 7.18], [2.88, 4.68, 3.74], [0.98, 8.98, 6.09], [5.64, 8.4, 5.68], [3.34, 1.97, 6.35], [4.89, 6.0, 9.91], [5.75, 0.38, 4.51], [4.81, 5.79, 2.05]], "Ti": [[6.51, 2.15, 4.1], [3.34, 3.24, 4.93], [10.44, 0.81, 8.25], [5.36, 0.57, 0.72], [10.57, 2.0, 0.15], [2.02, 2.4, 7.54], [2.62, 1.07, 2.13], [2.72, 5.61, 2.27], [7.35, 2.75, 1.27], [0.56, 5.35, 10.57], [9.64, 3.82, 8.46], [10.33, 7.1, 2.01], [6.2, 9.45, 4.2], [2.64, 8.85, 2.06], [3.27, 10.77, 8.79], [7.35, 4.46, 6.7]]}}, "density": {"method": "The volume that VASP's r²SCAN+rVV10 gave after the learned potential's quench.", "known_error": "It was 4% from the measured density (root mean square) in 45 oxide glasses and dense films.", "g_per_cm3": 4.32}, "thermal_conductivity": {"method": "Calculated by the harmonic theory of Allen and Feldman, in r²SCAN+rVV10 without spin, by our plane-wave PAW DFT code. That relaxed the cell's atoms again at its volume, to 0.003 eV/Å, and found its force constants by perturbation theory, at 500 eV and Γ. They were interpolated to 4×4×4 wavevectors, with the long-ranged forces of the Born charges. A mode's diffusivity sums its couplings to the others by the heat flux, and we gave that sum's delta function a Gaussian's standard deviation of 1.2 meV, which is four spacings of the lower half of the modes. The modes have Bose–Einstein statistics, and the structure is frozen at every temperature. Anharmonicity, the long free paths of sound waves, any electrons' heat and a film's interfaces are left out.", "known_error": "It usually reads low, and it failed its check on films. For about 55 bulk oxide glasses at room temperature, it gave a median 0.8 of the measured value, and 0.65 to 1.1 for eight in ten. About a quarter of those were measured as diffusivities, which we multiplied by our own heat capacities. For 19 oxide and nitride films the median was 0.8 too, but that range was 0.5 to 1.6, and it predicted the changes between one laboratory's films no better than assuming none. In–Zn and In–Ga–Zn oxides read 0.45 to 0.75, and no oxide of Hf or Zr could be checked. Other temperatures are nearly unchecked, and the cold values can be much lower still, as Si₃N₄'s was at 100 K.", "at_300_k_w_per_m_k": 0.909, "along_x_y_and_z_at_300_k_w_per_m_k": [0.933, 0.918, 0.877], "by_temperature_w_per_m_k": {"100 K": 0.413, "150 K": 0.599, "200 K": 0.737, "250 K": 0.837, "300 K": 0.909, "400 K": 1.0, "500 K": 1.06, "600 K": 1.09}}, "dielectric_response": {"method": "Perturbation theory in r²SCAN+rVV10 by our DFT code, on a shifted 2×2×2 mesh, with the ions' part from the harmonic modes at Γ. One soft mode can dominate that part in a cell.", "known_error": "These weren't themselves checked against measurements. In 356 oxide cells both constants were a median 2% above those of a method in VASP, whose static constant erred by about 25% against measured oxides. That one was 1.6 to 1.8 times too high for five of nine films with much La or Zr, and only 0.4 to 0.6 of the four highest measured constants, those of Nb₂O₅, SrTa₂O₆, LaLuO₃ and a bismuth borate.", "electronic_dielectric_constant": 4.42, "static_dielectric_constant": 20.4, "mean_born_charges_e": {"Al": 3.17, "La": 4.35, "Nb": 5.57, "O": -2.4, "Ti": 4.84}}, "run_times": ["r²SCAN+rVV10 relaxation, perturbation theory with a field and Allen–Feldman sums in our DFT code (98 atoms): 564 s on 16 vCPUs (AMD EPYC)."]}